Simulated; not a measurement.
{"formula": "NaYMgWO6", "space_group": "P2_1", "property": "lattice thermal conductivity", "of": {"temperature_K": 300}, "method": {"name": "the phonons' Boltzmann equation with three-phonon, four-phonon and isotope scattering, and wave-like tunnelling between branches, on forces from r²SCAN", "program": "The DFT code, phono3py 4.13 and FourPhonon 1.3, with our own scripts for the force constants", "known_error": "In our test of r²SCAN near 300 K on 44 crystals that are bonded in three dimensions, it lay typically 13% above single crystals' measured values and 50% above polycrystals', and one in ten was off by a factor of 2."}, "notes": ["The crystal is taken as perfectly ordered, and any mixing of its elements on one kind of site, as in a solid solution, would usually lower the conductivity, and greatly if their masses differ widely.", "The conductivity is a mean over directions, for the perfect lattice as it is at 0 K, whether or not that survives to this temperature.", "The force constants were fitted to the forces in 142 randomly displaced supercells, with Born charges found by perturbation theory with r²SCAN.", "The strongest bonds set the cubic forces' share, which says little of a loosely held atom.", "The carriers' medians are weighted by the heat that each mode carries, and that of the free path needn't be the product of the other two. These medians follow whichever modes still carry the heat, so more scattering can raise them.", "Branches are counted from the lowest at each wavevector.", "The phonons' mesh has 315 wavevectors, and a listed mode's share of the heat is that of all its equivalent wavevectors together. The modes nearest Γ also stand for the longer waves that the mesh misses, so their shares, and those of the lowest frequencies, depend on the mesh.", "Tunnelling between branches is in the conductivity, and is left out of the shares of the heat and of the medians.", "Wavevectors q are in the reciprocal axes of the conventional cell.", "The values leave out spin–orbit coupling.", "The remaining notes are on the crystal's structure and ground state.", "In a wide-gap oxide of Ti, V, Nb, Ta, Mo or W, the gap in r²SCAN is typically 0 to 15% below the measured edge of absorption, by our tests."], "values": {"conductivity_W_per_m_K": 4.5, "conductivity_by_axis_W_per_m_K": {"a": 4.6, "b": 5.0, "c": 3.9}, "isotopically_pure_conductivity_W_per_m_K": 4.6, "conductivity_in_100_nm_grains_W_per_m_K": 3.0, "conductivity_by_axis_within_one_100_nm_grain_W_per_m_K": {"a": 3.1, "b": 3.3, "c": 2.6}, "frequency_below_which_heat_is_carried_in_100_nm_grains_cm-1": {"50%": 68, "90%": 187}, "percent_of_heat_by_the_lowest_three_branches_in_100_nm_grains": 78, "lattice_thermal_diffusivity_mm2_per_s": 1.6, "isochoric_heat_capacity_MJ_per_m3_K": 2.78, "heat_carriers": {"median_free_path_nm": 50, "median_speed_km_per_s": 3.1, "median_lifetime_ps": 13, "percent_of_heat_capacity_that_carries_half_the_heat": 0.43}, "frequency_below_which_heat_is_carried_cm-1": {"50%": 59, "90%": 135}, "percent_of_heat_by_frequency_cm-1": {"0 to 25": 5, "25 to 50": 34, "50 to 75": 35, "75 to 100": 13, "100 to 125": 3, "125 to 150": 2, "150 to 175": 2, "175 to 200": 1, "200 to 225": 1, "225 to 250": 0, "over 250": 5}, "percent_of_heat_by_branch": {"1": 28, "2": 33, "3": 25, "4": 1, "5": 1, "6": 1, "7 to 60": 11}, "modes_that_carry_the_most_heat": [{"branch": 3, "at": "q = (1/9, 0, 0)", "equivalent_wavevectors": 2, "frequency_cm-1": 43, "speed_km_per_s": 6.0, "lifetime_ps": 27, "percent_of_heat": 3.9}, {"branch": 2, "at": "q = (0, 1/7, 0)", "equivalent_wavevectors": 2, "frequency_cm-1": 32, "speed_km_per_s": 3.7, "lifetime_ps": 50, "percent_of_heat": 3.8}, {"branch": 3, "at": "q = (0, 1/7, 0)", "equivalent_wavevectors": 2, "frequency_cm-1": 54, "speed_km_per_s": 5.8, "lifetime_ps": 19, "percent_of_heat": 3.7}, {"branch": 1, "at": "q = (0, 0, 1/5)", "equivalent_wavevectors": 2, "frequency_cm-1": 29, "speed_km_per_s": 3.3, "lifetime_ps": 56, "percent_of_heat": 3.4}, {"branch": 1, "at": "q = (1/9, 1/7, 0)", "equivalent_wavevectors": 4, "frequency_cm-1": 37, "speed_km_per_s": 3.1, "lifetime_ps": 37, "percent_of_heat": 3.2}, {"branch": 2, "at": "q = (1/9, 1/7, 0)", "equivalent_wavevectors": 4, "frequency_cm-1": 40, "speed_km_per_s": 3.5, "lifetime_ps": 29, "percent_of_heat": 3.1}, {"branch": 2, "at": "q = (1/9, 0, 0)", "equivalent_wavevectors": 2, "frequency_cm-1": 25, "speed_km_per_s": 3.5, "lifetime_ps": 58, "percent_of_heat": 3.0}, {"branch": 3, "at": "q = (0, 0, 1/5)", "equivalent_wavevectors": 2, "frequency_cm-1": 51, "speed_km_per_s": 5.6, "lifetime_ps": 16, "percent_of_heat": 2.9}], "heat_capacity_weighted_anharmonic_linewidth_percent_of_frequency": 2.3, "cubic_forces_at_classical_thermal_displacements_percent_of_harmonic": 15, "four_phonon_percent_of_heat_carrying_phonons_scattering": 4, "tunnelling_percent_of_conductivity": 10}, "structure": {"cell": {"a": 5.334, "b": 5.499, "c": 7.782, "beta": 90.32}, "sites": [["Na", "2a", 0.2471, 0, 0.0013], ["Y", "2a", 0.2636, 0.0967, 0.5007], ["Mg", "2a", 0.2499, 0.5414, 0.7527], ["W", "2a", 0.2392, 0.5346, 0.2363], ["O", "2a", 0.0529, 0.2153, 0.778], ["O", "2a", 0.075, 0.2346, 0.2172], ["O", "2a", 0.1469, 0.5009, 0.4955], ["O", "2a", 0.3272, 0.5637, 0.0117], ["O", "2a", 0.4418, 0.8129, 0.3132], ["O", "2a", 0.4665, 0.8375, 0.6868]], "relaxed_in": "r²SCAN", "starting_structure": "a calculated one from the Open Quantum Materials Database"}, "ground_state": {"method": "r²SCAN", "program": "dft", "energy_above_hull_meV_per_atom": 0, "magnetic_order": "none"}, "notes_on_the_results": {"notes": ["The conductivity would be 4% higher without four-phonon scattering, and unchanged in the relaxation-time approximation.", "Our own correction for the longest sound waves, which phono3py's mesh samples poorly, gives 18% of the conductivity.", "The grains' walls are taken to scatter every phonon. The conductivity in grains includes 0.45 W/(m K) of tunnelling, which was calculated again with the walls' scattering added to the modes' widths. The values by axis within one grain include tunnelling.", "Tunnelling isn't calculated again for the mean values without four-phonon scattering and with one isotope of each element, but is held at 0.45 W/(m K).", "By the fitted force constants, the lowest optical mode at Γ is 95 cm⁻¹, moving the atoms mostly along a, with 65% of its kinetic energy on W, 14% on O and 10% on Y; and the lowest mode of the waves that double the cell, at q = (0, 0, 1/2), is 57 cm⁻¹, moving the atoms mostly along a, with 46% of its kinetic energy on W, 27% on Y and 20% on O. A mode can be low because its atoms are heavy, so these shares needn't show which atom is held most loosely.", "A separate calculation of its harmonic spectrum, by frozen waves, found no imaginary mode at its own wavevectors."]}, "run_times": {"this_property": ["Drawing of randomly displaced supercells: 4 s on 4 vCPUs (AMD EPYC).", "r²SCAN single point, 126 runs: from 6 s (80 atoms, 4 k-points) to 22 s (100 atoms, 2×2×2 k-mesh) on 16 vCPUs, summing to 25 min.", "r²SCAN single point, 20 runs: from 17 s (60 atoms, 4 k-points) to 27 s (100 atoms, 2 k-points) on 4 vCPUs (AMD EPYC), summing to 7.6 min.", "r²SCAN DFPT permittivity and Born charges with their ground state (20 atoms, 36 k-points, further k-points of its own for the field's response): 75 s on 4 vCPUs (Intel Xeon Platinum 8375C).", "phono3py and FourPhonon, phonon Boltzmann transport with three-phonon scattering and randomly sampled four-phonon processes, after a fit of force constants to given forces (20 atoms, 315 three-phonon q-points): 15 min on 16 vCPUs (AMD EPYC).", "Together these used 11 vCPU-hours."]}}